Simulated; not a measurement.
{"material": "amorphous SiO₂/largely crystalline HfO₂ with an oxide layer of 75% Ti and 25% Be", "family": "dipole layers between amorphous silica and largely crystalline hafnia", "design": {"dopant": "Ti", "codopant": "Be", "share": 25}, "added_cations_1e14_per_cm2": {"Be": 1.81, "Ti": 5.44}, "method": "Learned potentials made this structure. NEP89 quenched the two films, and PET-MAD relaxed them, and then, with every mass set to 25 u, melted the middle of the stack at 5000 K, held it at 3200 K for 4.5 ps, cooled it to 1400 K in 9 ps and then to 100 K, and relaxed it. r²SCAN at 500 eV (PAW, Γ point, dipole correction) then relaxed it for up to 12 steps, towards 0.12 eV/Å. Atoms tagged 0 stayed where the potentials put them, and those tagged 2 moved as one body. The undoped stacks' and crystalline oxides' values were calculated beforehand in the DFT code, with the same PAW files. A threshold shift is the vacuum step of a blank, which is the same stack with a layer of HfO₂, less this stack's.", "check_against_measurements": "This method missed its check: for six elements, differences between mean shifts were 0.32 V off, where 0.25 was allowed and predicting no change gives 0.44. That supports a large change's direction, and not its size. The other quantities are unchecked. No measured shift was compared for Be. Measured with Ti alone, in other stacks: about +0.25 V for 1 nm of its oxide (Maeng et al., Applied Physics Letters 96, 082905, 2010).", "limits": "There is no silicon channel, gate metal or fixed charge, and the layer was put at the interface by hand. The potentials have no explicit long-range electrostatics. PET-MAD's energies favour large dipoles more than r²SCAN's do, so it probably exaggerates differences between layers. The slab's free faces can set its gap. The melt's height is fixed by an assumed volume for each oxide, which the added thickness mostly repeats.", "note": "This is one small glass. Its step scatters from glass to glass by 0.6 to 1.2 V, depending on the layer, so only the mean of many is a prediction. A state's shares are as the DFT code divides it among the atoms, and another division would give other shares.", "zero_of_the_shifts": "The blank only adds HfO₂ to HfO₂, which should shift nothing, yet its vacuum step lies 0.26 ± 0.05 V from that of the stack with no layer, for an unknown cause. So the zero of these shifts is unsure by about that much, and those from the blank were mostly more negative than the measured ones. This layer's mean shift is negative from the blank and positive from the stack with no layer, so the calculation doesn't show which way it moves a threshold.", "threshold_shift_of_all_cells_V": {"mean": -0.066, "standard_error": 0.066, "cells": 126, "mean_from_the_stack_with_no_layer": 0.199}, "r2SCAN": {"vacuum_step_hafnia_less_silica_eV": -0.876, "slab_gap_eV": 2.85, "highest_filled_state_shares": {"O": 0.96, "Si": 0.0, "Hf": 0.04, "Ti": 0.0, "Be": 0.0}, "lowest_empty_state_shares": {"O": 0.21, "Si": 0.0, "Hf": 0.03, "Ti": 0.75, "Be": 0.0}, "threshold_shift_V": -0.008, "largest_force_left_eV_per_angstrom": 0.088, "dopants": {"Be": {"effective_coordination_number": 2.9, "oxygen_bond_angstrom": 1.522, "share_of_its_oxygens_on_Si": 0.5, "share_of_its_oxygens_on_Hf": 0.83}, "Ti": {"effective_coordination_number": 4.69, "oxygen_bond_angstrom": 1.887, "share_of_its_oxygens_on_Si": 0.13, "share_of_its_oxygens_on_Hf": 0.83}}, "Si_O_Si_bridges": 43, "oxygens_on_one_Si": 10, "O_O_bonds": 0}, "structure_from_the_learned_potentials": {"cell_angstrom": [10.5, 10.5, 28.0], "elements": "O Si O O O O Si O O O Si O O Si O O Si Si Si O O Si O O O Si Si O Si O O O Si O O Si Si O O Si O Si O Si O O O O Si Si O O Si O O Si O O Si O O O O O O O Si O O O Si O O O Hf O O O O O Hf O O Hf O O Hf O O O Hf O O O Hf O O O Hf O Hf O O O O O O O O O O O Hf O O Hf Hf Hf O O Hf O O Hf Hf Hf Hf Hf Hf Hf O O O Hf Hf Hf O O O O O O Hf O O Ti O O O O O Be O Ti Be Ti Ti O O O Ti O O O Ti O", "tags": "0100100010110011011101001011001101001001100010000001001000010111011011111122122211121122122121122121112221121222221121222221212221111111211112121111111111111111111111", "positions_angstrom": [[7.891, 5.193, 6.193], [9.244, 1.909, 10.298], [6.822, 0.282, 7.923], [1.609, 0.13, 7.874], [8.222, 9.077, 14.885], [0.536, 1.276, 5.752], [8.693, 3.921, 6.857], [8.406, 7.182, 7.894], [3.581, 9.219, 12.223], [0.491, 7.145, 7.787], [8.855, 4.859, 9.94], [7.757, 1.757, 9.729], [2.058, 3.404, 5.243], [9.74, 7.282, 8.833], [9.955, 6.04, 9.857], [6.994, 8.469, 9.492], [4.563, 2.6, 8.132], [4.458, 8.778, 10.975], [2.529, 5.364, 11.137], [8.437, 8.879, 12.019], [5.439, 8.671, 7.626], [9.714, 9.451, 11.174], [3.94, 5.146, 5.105], [1.858, 6.798, 5.514], [5.401, 6.262, 9.261], [4.308, 0.776, 5.803], [6.522, 7.034, 10.148], [1.962, 1.431, 10.139], [6.03, 9.64, 8.777], [7.02, 7.79, 5.72], [3.962, 1.885, 15.095], [3.703, 2.068, 12.312], [7.302, 1.797, 8.189], [9.762, 8.687, 9.703], [4.41, 7.724, 5.359], [0.564, 7.515, 6.19], [3.914, 2.408, 16.662], [9.622, 7.086, 5.563], [4.414, 2.258, 5.054], [3.007, 2.445, 10.869], [9.54, 0.616, 11.226], [1.221, 1.483, 8.676], [6.127, 2.892, 8.23], [3.434, 6.524, 5.84], [3.848, 5.717, 11.954], [3.928, 3.719, 7.177], [5.436, 10.142, 5.446], [4.317, 1.161, 7.395], [8.194, 6.815, 6.314], [3.628, 3.622, 5.588], [8.135, 2.38, 6.905], [0.602, 9.16, 11.919], [0.884, 2.815, 6.172], [3.536, 6.479, 7.45], [10.159, 1.657, 8.991], [1.424, 10.497, 6.252], [8.848, 4.271, 8.418], [2.868, 0.084, 5.515], [5.616, 8.594, 6.01], [1.787, 5.92, 14.524], [0.703, 9.109, 5.933], [5.745, 7.756, 11.476], [2.128, 3.761, 11.303], [5.072, 10.034, 10.04], [10.112, 3.799, 6.084], [4.058, 2.719, 9.674], [3.839, 6.613, 8.998], [1.507, 2.741, 7.689], [7.56, 5.785, 10.454], [6.783, 1.223, 14.985], [3.583, 2.793, 13.79], [3.587, 7.982, 9.843], [7.24, 3.964, 15.198], [8.863, 8.351, 17.831], [10.036, 0.509, 21.416], [8.288, 9.892, 21.129], [9.932, 0.282, 19.279], [6.536, 9.57, 22.941], [8.287, 7.169, 20.937], [8.284, 1.919, 20.93], [9.882, 9.537, 16.209], [3.235, 6.012, 19.333], [1.721, 0.558, 14.03], [4.785, 8.423, 22.518], [10.125, 3.371, 15.932], [0.454, 3.147, 18.72], [1.285, 8.425, 22.522], [1.285, 4.646, 21.132], [9.839, 4.729, 13.604], [4.785, 9.893, 21.126], [8.285, 3.17, 22.516], [6.404, 5.926, 19.202], [8.286, 4.644, 21.13], [1.253, 5.983, 11.901], [8.097, 6.476, 18.239], [3.037, 1.878, 22.885], [3.04, 7.129, 22.894], [0.96, 8.391, 17.307], [6.536, 5.758, 21.42], [0.428, 8.6, 14.755], [8.123, 9.848, 18.894], [8.023, 0.082, 17.0], [4.783, 4.645, 21.13], [6.532, 7.13, 22.889], [6.535, 1.878, 22.883], [4.696, 6.767, 16.955], [9.284, 3.504, 10.813], [4.782, 7.17, 20.934], [2.962, 0.508, 19.275], [4.783, 1.919, 20.93], [10.032, 1.876, 22.888], [1.285, 9.894, 21.129], [3.035, 0.509, 21.414], [1.282, 7.172, 20.939], [0.701, 0.449, 16.958], [0.148, 4.649, 17.575], [8.287, 8.422, 22.52], [5.595, 5.135, 15.8], [3.034, 9.571, 22.942], [1.282, 1.921, 20.932], [4.784, 3.17, 22.515], [10.037, 9.569, 22.945], [10.033, 7.127, 22.898], [1.64, 7.252, 18.814], [10.035, 5.76, 21.423], [8.649, 5.43, 15.086], [1.284, 3.172, 22.518], [6.537, 0.507, 21.414], [3.034, 5.76, 21.422], [8.185, 2.297, 16.032], [7.791, 6.579, 13.682], [1.748, 5.938, 17.27], [6.459, 0.567, 19.259], [1.9, 9.29, 13.36], [4.683, 10.035, 18.586], [0.94, 1.777, 15.382], [6.535, 4.318, 22.943], [8.676, 4.784, 17.454], [7.328, 2.561, 17.706], [10.217, 6.125, 19.083], [1.985, 3.22, 14.043], [10.035, 4.317, 22.946], [1.189, 1.353, 18.727], [3.033, 4.318, 22.945], [5.833, 8.952, 14.256], [1.267, 7.158, 15.789], [7.169, 6.402, 16.376], [10.076, 6.416, 16.047], [5.165, 9.547, 16.606], [6.188, 8.569, 18.911], [2.922, 8.316, 15.065], [4.391, 5.518, 13.306], [3.464, 8.422, 18.743], [4.606, 8.012, 15.488], [6.223, 1.837, 18.325], [7.422, 8.255, 13.377], [6.722, 10.095, 15.561], [4.838, 1.478, 17.634], [2.326, 2.31, 17.025], [2.747, 5.573, 9.578], [4.815, 6.99, 18.908], [4.492, 3.892, 16.824], [4.944, 6.468, 14.412], [9.628, 0.936, 15.161], [1.05, 4.82, 13.318], [4.537, 4.111, 13.969]]}, "structure_after_r2SCAN": {"cell_angstrom": [10.5, 10.5, 28.0], "elements": "O Si O O O O Si O O O Si O O Si O O Si Si Si O O Si O O O Si Si O Si O O O Si O O Si Si O O Si O Si O Si O O O O Si Si O O Si O O Si O O Si O O O O O O O Si O O O Si O O O Hf O O O O O Hf O O Hf O O Hf O O O Hf O O O Hf O O O Hf O Hf O O O O O O O O O O O Hf O O Hf Hf Hf O O Hf O O Hf Hf Hf Hf Hf Hf Hf O O O Hf Hf Hf O O O O O O Hf O O Ti O O O O O Be O Ti Be Ti Ti O O O Ti O O O Ti O", "tags": "0100100010110011011101001011001101001001100010000001001000010111011011111122122211121122122121122121112221121222221121222221212221111111211112121111111111111111111111", "positions_angstrom": [[7.891, 5.193, 6.193], [9.241, 1.883, 10.298], [6.822, 0.282, 7.923], [1.609, 0.13, 7.874], [8.18, 8.747, 14.804], [0.536, 1.276, 5.752], [8.693, 3.921, 6.857], [8.406, 7.182, 7.894], [3.583, 9.074, 12.211], [0.491, 7.145, 7.787], [8.88, 4.85, 9.937], [7.753, 1.758, 9.727], [2.058, 3.404, 5.243], [9.74, 7.282, 8.833], [9.973, 6.041, 9.86], [6.997, 8.462, 9.473], [4.563, 2.6, 8.132], [4.474, 8.703, 10.959], [2.634, 5.272, 11.125], [8.421, 8.789, 11.973], [5.439, 8.671, 7.626], [9.685, 9.409, 11.151], [3.94, 5.146, 5.105], [1.858, 6.798, 5.514], [5.443, 6.222, 9.194], [4.308, 0.776, 5.803], [6.544, 7.007, 10.094], [1.945, 1.389, 10.13], [6.03, 9.64, 8.777], [7.02, 7.79, 5.72], [3.957, 1.575, 15.01], [3.718, 1.826, 12.242], [7.302, 1.797, 8.189], [9.732, 8.7, 9.657], [4.41, 7.724, 5.359], [0.564, 7.515, 6.19], [3.856, 2.084, 16.576], [9.622, 7.086, 5.563], [4.414, 2.258, 5.054], [3.032, 2.333, 10.86], [9.513, 0.574, 11.216], [1.221, 1.483, 8.676], [6.127, 2.892, 8.23], [3.434, 6.524, 5.84], [4.007, 5.547, 11.871], [3.928, 3.719, 7.177], [5.436, 10.142, 5.446], [4.317, 1.161, 7.395], [8.194, 6.815, 6.314], [3.628, 3.622, 5.588], [8.135, 2.38, 6.905], [0.576, 9.071, 11.856], [0.884, 2.815, 6.172], [3.536, 6.479, 7.45], [10.157, 1.645, 8.988], [1.424, 10.497, 6.252], [8.848, 4.271, 8.418], [2.868, 0.084, 5.515], [5.616, 8.594, 6.01], [1.83, 5.505, 14.481], [0.703, 9.109, 5.933], [5.77, 7.686, 11.435], [2.199, 3.671, 11.35], [5.057, 9.987, 10.045], [10.112, 3.799, 6.084], [4.059, 2.678, 9.668], [3.868, 6.542, 8.987], [1.507, 2.741, 7.689], [7.579, 5.771, 10.423], [6.755, 0.888, 14.844], [3.555, 2.494, 13.735], [3.6, 7.896, 9.84], [7.227, 3.653, 15.025], [8.806, 7.997, 17.691], [9.971, 0.14, 21.269], [8.224, 9.524, 20.982], [9.876, -0.097, 19.14], [6.472, 9.202, 22.793], [8.222, 6.8, 20.79], [8.219, 1.55, 20.782], [9.85, 9.182, 16.099], [3.176, 5.649, 19.19], [1.742, 0.22, 14.009], [4.72, 8.054, 22.371], [10.065, 3.054, 15.769], [0.326, 2.765, 18.57], [1.22, 8.056, 22.374], [1.22, 4.277, 20.984], [9.884, 4.442, 13.431], [4.72, 9.525, 20.979], [8.22, 2.801, 22.368], [6.347, 5.566, 19.049], [8.221, 4.275, 20.982], [1.385, 5.902, 11.918], [8.062, 6.109, 18.102], [2.972, 1.509, 22.738], [2.975, 6.76, 22.747], [0.912, 8.035, 17.168], [6.471, 5.389, 21.273], [0.395, 8.232, 14.633], [8.049, 9.479, 18.759], [7.999, -0.235, 16.886], [4.718, 4.276, 20.983], [6.467, 6.761, 22.741], [6.47, 1.509, 22.736], [4.678, 6.421, 16.828], [9.303, 3.483, 10.793], [4.717, 6.801, 20.787], [2.886, 0.134, 19.139], [4.718, 1.55, 20.782], [9.967, 1.508, 22.741], [1.22, 9.526, 20.981], [2.97, 0.14, 21.267], [1.217, 6.803, 20.792], [0.654, 0.1, 16.832], [0.087, 4.283, 17.436], [8.222, 8.053, 22.373], [5.587, 4.779, 15.72], [2.969, 9.202, 22.794], [1.217, 1.553, 20.784], [4.719, 2.801, 22.368], [9.972, 9.2, 22.797], [9.968, 6.758, 22.75], [1.586, 6.898, 18.678], [9.97, 5.391, 21.276], [8.629, 5.117, 14.879], [1.219, 2.803, 22.37], [6.472, 0.138, 21.266], [2.969, 5.391, 21.275], [8.132, 1.974, 15.898], [7.837, 6.321, 13.49], [1.695, 5.589, 17.15], [6.407, 0.221, 19.115], [1.878, 8.984, 13.293], [4.615, 9.678, 18.478], [0.875, 1.455, 15.278], [6.47, 3.949, 22.796], [8.623, 4.408, 17.341], [7.186, 2.238, 17.517], [10.164, 5.77, 18.944], [1.95, 2.878, 13.94], [9.97, 3.948, 22.798], [1.114, 0.993, 18.6], [2.968, 3.949, 22.798], [5.814, 8.64, 14.152], [1.237, 6.791, 15.664], [7.167, 6.062, 16.23], [10.04, 6.045, 15.903], [5.14, 9.189, 16.502], [6.14, 8.219, 18.797], [2.904, 7.926, 14.94], [4.467, 5.225, 13.23], [3.408, 8.054, 18.593], [4.601, 7.672, 15.376], [6.136, 1.483, 18.199], [7.406, 8.001, 13.259], [6.684, 9.778, 15.465], [4.747, 1.118, 17.534], [2.261, 1.989, 16.906], [2.811, 5.458, 9.556], [4.76, 6.617, 18.779], [4.45, 3.561, 16.745], [5.039, 6.147, 14.32], [9.586, 0.595, 15.033], [1.098, 4.526, 13.181], [4.485, 3.823, 13.896]]}, "run_times": ["melt and quench of 2 cells with the learned potential PET-MAD, 64 runs (166 atoms): 2,324 to 5,666 s each on 4 vCPUs (AMD EPYC, Intel Xeon).", "r²SCAN relaxation, 128 runs (166 atoms): 115 to 806 s each on 16 vCPUs (AMD EPYC, Intel Xeon).", "HSE06 single point, 4 runs (166 atoms): 637 to 804 s each on 16 vCPUs (AMD EPYC, Intel Xeon)."]}